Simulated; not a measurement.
{"formula": "Tl5Se2Br", "space_group": "I4/mcm", "property": "Bader charges", "method": {"name": "r²SCAN+rVV10, with Bader's analysis of the density", "program": "our DFT code", "known_error": "In our tests on over 100 crystals, our DFT code's and VASP's mean charges of an element differed by 0.01 e in the median, and by about 0.3 e at most, in perchlorates, where our DFT code's match a calculation with all the electrons."}, "notes": ["A Bader charge is not an oxidation state: in a salt it's usually smaller, and in an alloy it also counts how the atoms share the space.", "Our own script averages the atoms' charges, and gives any maximum of the density on a bond between two like atoms of a non-metal or metalloid to those atoms.", "The values leave out spin–orbit coupling.", "The remaining notes are on the crystal's structure and ground state.", "The ground state's two gaps alone don't show whether spin–orbit coupling has inverted the bands.", "With spin–orbit coupling a gap in r²SCAN+rVV10 is usually too narrow, unless the bands are inverted, so it needn't be nearer the real one than the gap without."], "caution": "The crystal's structure or ground state is in some doubt; see the notes after the results.", "values": {"mean_charges_e": {"Tl": 0.49, "Se": -0.89, "Br": -0.67}, "mean_basin_volumes_Å3": {"Tl": 29.0, "Se": 30.8, "Br": 33.5}}, "structure": {"cell": {"a": 8.618, "c": 12.935}, "sites": [["Tl", "4c", 0, 0, 0], ["Tl", "16l", 0.1472, 0.6472, 0.1461], ["Se", "8h", 0.3421, 0.8421, 0], ["Br", "4a", 0, 0, 0.25]], "relaxed_in": "r²SCAN+rVV10", "starting_structure": "a calculated one from the Materials Project"}, "ground_state": {"method": "r²SCAN+rVV10", "program": "our DFT code", "energy_above_hull_meV_per_atom": 0, "magnetic_order": "none"}, "notes_on_the_results": {"notes": ["The remaining notes are on the crystal's structure and ground state.", "In r²SCAN+rVV10, a gap as narrow as this crystal's is often half the real one, or less."]}, "run_times": {"this_property": ["Our DFT code, r²SCAN+rVV10 single point with Bader charges (16 atoms, 75 k-points): 39 s on 4 vCPUs (AMD EPYC)."]}}